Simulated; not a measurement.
{"formula": "SrLa2PtO5", "space_group": "P4/mbm", "property": "point defect", "of": {"defect": "O vacancy", "site": ["O", "2b", 0, 0, 0.5]}, "method": {"name": "r²SCAN supercell at one k-point, searched from several starting structures in PBEsol, corrected for its size, and set against HSE06's band edges", "program": "VASP 6.6.1, with our DFT code for the band edges and the permittivity, and pydefect 0.10.1 for the correction", "known_error": "Seven anion vacancies' levels were 0.6 eV from measured ones on average; formation energies were 0.5 eV off for Schottky and Frenkel pairs, nearly all in halides, and a like calculation of neutral oxygen vacancies was 0.8 eV off."}, "notes": ["The remaining notes are on the crystal's structure and ground state.", "In our tests on compounds of Rh, Ir, Pd, Pt or Au with oxygen or a halogen, the gap in r²SCAN was typically 30 to 50% narrower than HSE06's, which may itself be too wide.", "With spin–orbit coupling a gap in r²SCAN is usually too narrow, so it needn't be nearer the real one than the gap without."], "caution": "Some of these results are doubtful; see the notes after them.", "values": {"host_band_gap_eV": 3.83, "stable_charges": [2, 0], "further_charges_may_be_stable": true, "transition_levels": [{"charges": "+2/0", "above_valence_band_eV": 1.52, "below_conduction_band_eV": 2.31}], "formation_energy_with_fermi_level_at_valence_band_top_eV": {"+2": -0.93, "0": 2.11}, "formation_energy_with_fermi_level_in_mid_gap_eV": 2.11, "growth_for_these_energies": {"favours_the_defect": "most", "chemical_potentials_from_elements_at_0_K_eV": {"O": -1.59}, "in_equilibrium_with": ["the phases into which the crystal would decompose, in its place", "elemental Pt", "solid La₄PtO₇ (structure by analogy)", "solid La₂O₃ from the Materials Project"]}, "opposite_growth": {"chemical_potentials_from_elements_at_0_K_eV": {"O": -1.47}, "in_equilibrium_with": ["the phases into which the crystal would decompose, in its place", "elemental Pt", "solid La₄PtO₇ (structure by analogy)", "solid La₂Pt₂O₅ (structure by analogy)"], "adds_to_formation_energy_eV": 0.11}}, "structure": {"cell": {"a": 6.852, "c": 5.877}, "sites": [["Sr", "2a", 0, 0, 0], ["La", "4h", 0.1739, 0.6739, 0.5], ["Pt", "2d", 0, 0.5, 0], ["O", "2b", 0, 0, 0.5], ["O", "8k", 0.3545, 0.8545, 0.242]], "relaxed_in": "r²SCAN", "starting_structure": "a calculated one from the Alexandria database"}, "ground_state": {"method": "r²SCAN", "program": "our DFT code", "energy_above_hull_meV_per_atom": 41, "magnetic_order": "none"}, "notes_on_the_results": {"notes": ["The perfect crystal gains by a distortion that a defect or a carrier set off in another calculation, so it is probably unstable at 0 K, and these numbers are for the undistorted form.", "Charges from +2 to 0 were calculated, in a supercell of 72 atoms whose images lie 11.3 Å apart. There, at one mean-value k-point, away from Γ, VASP relaxed eight defect structures with PBEsol, and then, with r²SCAN, the best at each charge that the defect held. A relaxation stops, often at its first step in the second functional, once it is predicted to gain under 4 meV more in the first or 8 meV in the second, and that gain is counted. One that runs out of steps may have up to 50 meV left. The size correction (after Kumagai and Oba) uses a static permittivity taken as 67 to over 200 by axis. In our DFT code's perturbation theory with r²SCAN a polar vibration is imaginary, at 39i cm⁻¹, so the crystal has no static permittivity of its own, and that vibration is taken as real and very soft. Of two sites it is on the one that is lowest at a charge of +2, by 1.29 eV in PBEsol. Its other charges were started only there, and on another site its levels may differ.", "Aligned by the mean electrostatic potential, HSE06's valence-band top lies 0.76 eV below r²SCAN's, and its conduction-band bottom 0.20 eV above r²SCAN's, whose gap is 2.87 eV with the supercell's settings. These values leave out spin–orbit coupling, which narrows the ground state's gap by 0.15 eV. Unless it is said below, a deep level stays put while those edges move, so its depth changes by that edge's shift.", "The level (+2/0) takes more than one electron at once (negative U), and there the charge +1 lies 1.05 eV higher.", "At a charge of +2, its 4 nearest La (at first 2.53 Å away) move about 0.15 Å outwards, its 2 nearest Sr (at first 2.94 Å away) move about 0.2 Å outwards, and its 8 nearest O (at first 3.03 Å away) move about 0.2 Å inwards. At a charge of 0, one O atom nearby moves 2.7 Å, into the empty site (so that the vacancy is then on that atom's site), and then has 4 La at 2.41 to 2.68 Å and 1 Sr at 2.65 Å.", "These energies put the crystal 41 meV per atom above its competing phases of other formulas, so it is taken as level with them, which narrows the chemical potentials' range or fixes them.", "Much of the conduction-band bottom lies on La, whose 4f levels r²SCAN misplaces, so the defect's levels are less sure than usual. No run was made at a negative charge, since the search stops where PBEsol shows no level of the defect's own for more electrons, so such a state isn't ruled out.", "With the Fermi level at the valence-band top, the formation energy is 1.64 eV at a charge of +1. By these runs that charge is never stable.", "O₂ is taken as no richer than at 1000 K and 1 bar, and all else is at 0 K. With the Fermi level less than 0.46 eV above the valence-band top its energy is below zero, so it would form until it had pushed the Fermi level back.", "At a charge of 0 the vacancy has moved from the site that is named to a neighbouring one, which may be of another kind. Only the nearest neighbours are listed, so longer bonds may be left out. In such a compound of Pt, HSE06's gap may be too wide as well as too narrow, and the levels' depths err with it. The edges' error also passes into the formation energies of charged states, and of those with a shallow or localised carrier."]}, "run_times": {"this_property": ["Our DFT code, r²SCAN single point (18 atoms, 36 k-points): 12 s on 4 vCPUs (Intel Xeon).", "Our DFT code, HSE06 single point with band energies (18 atoms, 36 k-points, bands at 3 k-points): 82 s on 16 vCPUs (AMD EPYC).", "Our DFT code, r²SCAN single point with band energies (18 atoms, 5×5×5 k-mesh, bands at 4 k-points): 23 s on 4 vCPUs (Intel Xeon).", "Our DFT code, r²SCAN DFPT Γ-point phonons, permittivity and Born charges with their ground state (18 atoms, 36 k-points, further k-points of its own for the field's response): 37 s on 16 vCPUs (AMD EPYC).", "pydefect, finite-size charge corrections, 8 runs: 2 to 4 s each on 4 vCPUs, summing to 22 s.", "Its runs, timed or not, include those on the perfect crystal, and any on an element, but not those behind its hull of competing phases."]}}